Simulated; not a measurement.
{"material": "amorphous Hf₅₄Al₂₁Sc₁₅Mg₁₀ oxide", "family": "amorphous high-κ oxides", "design": {"base": "Hf", "second": "Sc", "second_percent": 15, "third": "Al", "third_percent": 21, "fourth": "Mg", "fourth_percent": 10, "nitrogen": 0}, "nominal_atomic_percent": {"Al": 7.72, "Hf": 19.85, "Mg": 3.68, "O": 63.24, "Sc": 5.51}, "method": "One cell of this glass, which learned potentials quenched from the melt and DFT then relaxed. One cell's values scatter about the glass's. Springs kept the hot anions from pairing. So fast a quench leaves more disorder than a real glass has, and the composition may really crystallise or unmix. VASP then calculated the cells in r²SCAN+rVV10 at one k-point, without spin. A cell counts as relaxed if no force is over 0.15 eV/Å. A learned potential proposes how the ions follow a strain or a field, and directions in which it slides are pinned. That can leave one cell's modulus a fifth too high. The moduli are Voigt's averages, an upper bound. Neighbours are counted within 1.32 times the cation's usual distance to its three nearest anions, and their means are over the cations. The mean bond length averages each kind of bond's median. The formation energy is from the elements' crystals and molecules, whose runs had their own cutoff and k-meshes, with no correction. The electrons' responses are plain r²SCAN's. The spectrum is of independent electrons on a finer mesh, with the empty bands raised by HSE06's shift. Tauc's line is fitted where α is 30,000 to 200,000 per cm, and no gap is given where it ends well below the cells' lowest transitions. The index is at 633 nm, from ε∞ in a finite field, with that spectrum's dispersion.", "check_against_measurements": {"summary": "Against measurements on dense films and bulk glasses of oxides and oxynitrides, this method's mean error, and its root-mean-square error in a change, were: density 1% low and 5% (45 cases); Young's modulus 18% low and 21% (29 cases); index 1% high and 3% (34 cases); dielectric constant κ 3% low and 37% (76 cases); Tauc gap 13% low and 23% (31 cases, and 1 with no value). Over amorphous materials of all sorts, they were 1% high and 2% for 50 bond lengths, and 1% high and 13% for 53 coordination numbers. No formation energy or thermal conductivity was compared.", "properties": {"density": {"bar": "met", "least_change_taken_as_resolved": "12%"}, "Young's modulus": {"bar": "missed, with an error in a change of 21% (23% among films), against a bar of 11% and 64% for predicting no change", "least_change_taken_as_resolved": "26%"}, "refractive index": {"bar": "missed, with an error in a change of 4.1% among films, against a bar of 3.5% and 19% for predicting no change", "least_change_taken_as_resolved": "7%"}, "dielectric constant κ": {"bar": "missed, with an error in a change of 37% (45% among films), against a bar of 15% and 90% for predicting no change", "least_change_taken_as_resolved": "57%"}, "Tauc gap": {"bar": "missed, with an error in a change of 23%, against a bar of 9% and 39% for predicting no change", "least_change_taken_as_resolved": "26%"}, "mean bond length": {"bar": "missed, with an error in a change of 2.7% among films, against a bar of 2% and 22% for predicting no change", "least_change_taken_as_resolved": "4%"}, "mean coordination number": {"bar": "missed, with an error in a change of 13% (15% among films), against a bar of 10% and 69% for predicting no change", "least_change_taken_as_resolved": "17%"}}}, "atoms_in_the_cell": {"Al": 8, "Hf": 20, "Mg": 3, "O": 64, "Sc": 6}, "density_g_per_cm3": 7.316, "youngs_modulus_gpa": 147.783, "mean_coordination": 5.811, "mean_bond_length_angstrom": 2.056, "formation_energy_ev_per_atom": -3.575, "static_dielectric_constant": 17.377, "refractive_index": 2.024, "tauc_gap_ev": 5.523, "bulk_modulus_gpa": 135.868, "shear_modulus_gpa": 56.033, "electronic_dielectric_constant": 3.984, "hse06_gap_between_levels_at_gamma_ev": 5.466, "failures": [], "structure_from_the_learned_potential": {"cubic_cell_side_angstrom": 10.609, "positions_angstrom": {"Al": [[7.092, 8.851, 7.782], [9.504, 10.334, 3.639], [4.49, 10.129, 7.118], [1.744, 4.036, 0.515], [7.869, 0.231, 6.496], [3.069, 8.131, 9.123], [6.135, 0.279, 2.216], [4.342, 2.651, 1.491]], "Hf": [[3.772, 2.562, 8.846], [7.752, 6.129, 6.181], [1.164, 0.516, 6.051], [3.829, 1.271, 4.432], [1.128, 1.956, 2.58], [10.43, 4.107, 5.542], [1.948, 9.121, 2.988], [2.477, 5.59, 3.436], [5.458, 0.1, 9.916], [5.587, 5.753, 8.726], [7.472, 2.351, 4.662], [4.891, 8.144, 4.389], [2.107, 5.129, 8.033], [8.715, 1.951, 1.01], [9.718, 5.617, 8.752], [7.717, 8.059, 3.036], [6.7, 4.916, 2.464], [10.485, 8.775, 8.171], [4.741, 4.286, 5.491], [4.962, 7.777, 1.157]], "Mg": [[7.982, 6.656, 0.178], [2.648, 7.348, 6.122], [1.325, 0.105, 10.518]], "O": [[0.409, 2.372, 6.535], [4.896, 1.046, 8.162], [9.944, 0.536, 10.488], [3.21, 7.502, 0.125], [4.716, 1.369, 2.629], [1.926, 1.716, 9.352], [7.11, 8.238, 1.004], [6.255, 4.879, 6.826], [8.518, 0.502, 4.912], [6.627, 7.218, 7.675], [7.639, 1.939, 6.807], [1.286, 5.558, 6.219], [4.517, 1.813, 10.58], [8.964, 4.455, 7.078], [8.721, 2.626, 9.573], [4.132, 8.626, 6.162], [7.06, 0.7, 0.601], [3.499, 3.85, 7.13], [6.278, 9.999, 6.662], [2.866, 4.298, 9.779], [4.29, 9.334, 8.764], [3.608, 9.933, 4.005], [3.551, 3.926, 3.951], [9.888, 1.276, 2.614], [9.411, 7.058, 7.211], [8.359, 6.267, 2.215], [4.913, 9.812, 1.004], [1.923, 1.819, 4.423], [6.597, 4.345, 4.354], [1.107, 8.615, 6.564], [9.151, 3.249, 4.348], [9.395, 8.049, 9.806], [3.139, 0.53, 6.368], [0.8, 4.428, 3.656], [5.334, 2.267, 5.305], [8.239, 3.828, 1.615], [5.834, 6.77, 2.751], [10.008, 5.764, 0.199], [9.233, 8.579, 4.295], [7.014, 9.622, 9.321], [1.555, 7.323, 4.193], [5.767, 6.37, 10.559], [7.231, 1.607, 2.856], [7.74, 5.388, 9.191], [8.65, 9.724, 2.215], [0.208, 0.175, 7.786], [5.239, 4.091, 1.577], [6.82, 7.419, 4.947], [0.461, 4.104, 8.697], [2.637, 2.984, 1.603], [0.623, 10.184, 4.276], [5.543, 3.75, 8.983], [1.535, 9.039, 9.471], [0.666, 8.469, 1.668], [8.677, 9.514, 7.316], [1.68, 5.567, 1.493], [3.568, 6.653, 8.107], [6.148, 9.452, 3.335], [0.953, 6.701, 8.772], [3.966, 6.22, 4.993], [1.881, 0.292, 1.821], [0.204, 3.205, 1.067], [3.54, 7.693, 2.75], [9.321, 5.848, 4.884]], "Sc": [[1.001, 7.222, 0.272], [10.469, 7.451, 5.299], [10.586, 2.019, 8.72], [9.943, 4.905, 2.062], [7.462, 3.383, 8.237], [8.48, 9.595, 0.2]]}}, "structure_relaxed_by_dft": {"cubic_cell_side_angstrom": 10.536, "positions_angstrom": {"Al": [[7.002, 8.784, 7.681], [9.49, 10.203, 3.582], [4.455, 10.078, 7.039], [1.502, 3.989, 0.262], [7.823, 0.184, 6.363], [3.094, 8.078, 8.979], [5.973, 0.36, 2.196], [4.121, 2.775, 1.496]], "Hf": [[3.739, 2.531, 8.797], [7.745, 6.091, 6.149], [1.136, 0.484, 6.045], [3.717, 1.464, 4.436], [1.004, 2.109, 2.648], [10.45, 3.997, 5.498], [2.03, 9.152, 3.002], [2.61, 5.349, 3.182], [5.442, 0.152, 9.853], [5.609, 5.658, 8.799], [7.444, 2.372, 4.575], [4.898, 8.176, 4.36], [2.171, 5.087, 8.019], [8.624, 1.978, 1.028], [9.671, 5.513, 8.726], [7.661, 8.024, 3.017], [6.451, 4.988, 2.271], [10.421, 8.653, 8.067], [4.778, 4.277, 5.455], [4.946, 7.766, 1.133]], "Mg": [[7.971, 6.624, 0.193], [2.648, 7.174, 5.968], [1.272, 10.444, 0.16]], "O": [[0.422, 2.375, 6.68], [4.919, 1.062, 8.101], [9.885, 0.533, 10.419], [3.328, 7.359, 0.008], [4.629, 1.525, 2.625], [1.952, 1.67, 9.399], [7.018, 8.216, 0.927], [6.276, 4.81, 6.8], [8.481, 0.487, 4.796], [6.552, 7.145, 7.697], [7.638, 1.898, 6.684], [1.269, 5.449, 6.223], [4.569, 1.932, 0.028], [9.023, 4.357, 7.068], [8.648, 2.591, 9.508], [4.04, 8.541, 6.114], [7.012, 0.669, 0.61], [3.529, 3.811, 7.095], [6.206, 9.911, 6.517], [2.983, 4.28, 9.722], [4.324, 9.274, 8.682], [3.634, 9.988, 4.009], [3.407, 3.631, 4.118], [9.805, 1.187, 2.556], [9.38, 6.948, 7.165], [8.232, 6.231, 2.234], [4.805, 9.811, 1.006], [1.691, 1.816, 4.519], [6.538, 4.349, 4.198], [1.139, 8.475, 6.481], [9.186, 3.196, 4.209], [9.373, 8.003, 9.742], [3.105, 0.578, 6.362], [0.871, 4.319, 3.561], [5.353, 2.256, 5.278], [7.96, 3.844, 1.528], [5.806, 6.845, 2.799], [9.849, 5.765, 0.249], [9.182, 8.461, 4.28], [6.991, 9.639, 9.177], [1.595, 7.127, 4.015], [5.88, 6.073, 0.215], [7.162, 1.612, 2.801], [7.696, 5.351, 9.094], [8.733, 9.519, 2.137], [0.156, 0.121, 7.75], [4.567, 4.426, 1.954], [6.801, 7.411, 4.98], [0.589, 4.053, 9.059], [2.411, 3.061, 1.508], [0.633, 10.003, 4.296], [5.582, 3.687, 8.942], [1.57, 8.945, 9.344], [0.92, 8.694, 1.435], [8.603, 9.368, 7.171], [1.592, 5.531, 1.35], [3.567, 6.583, 7.985], [6.14, 9.463, 3.291], [0.946, 6.614, 8.724], [3.975, 6.086, 4.812], [1.937, 0.462, 1.995], [10.519, 3.205, 1.092], [3.587, 7.764, 2.694], [9.299, 5.723, 4.838]], "Sc": [[0.986, 7.191, 0.239], [10.479, 7.325, 5.182], [10.528, 1.899, 8.776], [9.765, 4.877, 2.12], [7.432, 3.295, 8.128], [8.423, 9.559, 0.154]]}}, "run_times": ["melt and quench on the learned potential PET-MAD-S 1.6 (with VASP's single points, to correct its pressure), 6 runs (98 to 103 atoms): 5,812 to 8,053 s each on 4 vCPUs (AMD EPYC, Intel Xeon).", "r²SCAN+rVV10 relaxation in VASP, 6 runs (98 to 103 atoms): 301 to 1,482 s each on 16 vCPUs (AMD EPYC, Intel Xeon).", "r²SCAN response to a field in VASP, 4 runs (98 to 103 atoms): 1,814 to 2,163 s each on 16 vCPUs (AMD EPYC).", "r²SCAN+rVV10 force constants in VASP, 4 runs (98 to 103 atoms): 729 to 1,220 s each on 16 vCPUs (AMD EPYC, Intel Xeon).", "r²SCAN+rVV10 elastic constants in VASP, 6 runs (98 to 103 atoms): 1,066 to 3,000 s each on 16 vCPUs (AMD EPYC, Intel Xeon).", "HSE06 levels in VASP, 4 runs (98 to 103 atoms): 163 to 367 s each on 16 vCPUs (AMD EPYC, Intel Xeon).", "r²SCAN optical spectrum in VASP, 4 runs (98 to 103 atoms): 502 to 1,246 s each on 16 vCPUs (AMD EPYC, Intel Xeon)."]}